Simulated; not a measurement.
{"property": "capture of carriers at a defect's level", "host": "4H-SiC", "formula": "SiC", "space_group": "P6_3mc", "defect": "B on a site of C next to an interstitial C", "symbol": "B_C–C_i", "level": "(+3/+2)", "lies_on": "the hexagonal site of C", "method": "Every value is calculated by DFT, and not measured, in our plane-wave PAW DFT code. Each is under its method's name: the screened hybrid HSE06; DD-r²SCAN, which is r²SCAN with a share of 1/ε∞ = 0.151 of unscreened exact exchange; the middle-range hybrid HISS; or plain r²SCAN, whose gap is too narrow. The cell has 160 sites, on r²SCAN's lattice, with a shifted 2×2×2 k-mesh and smooth cutoffs centred on 390 eV (HSE06, DD-r²SCAN, HISS and r²SCAN). Each charge's start came from a search of many sites, shapes and spins in r²SCAN and HSE06, on an earlier build. HSE06 relaxed those starts. To find two states that a downhill path joins, one charge's structure is then given the other charge and relaxed. Each method relaxed both states at those spins, and followed each along the line through the minima, with closed shells kept unpolarised. Lower electronic states were searched for at both minima's structures, and not at the other points. The points take a looser SCF tolerance than the default, which moved a test's energy by under 0.2 meV. Where the carrier leaves its orbital on the defect, the difference of the two curves is extended as a straight line. Levels have Kumagai and Oba's correction (Phys. Rev. B 89, 195205), and count from that method's own band edges. The ions beyond the cell are added, as a second vibration that a point charge displaces, to the relaxation energies, Huang–Rhys factors, light, barriers and cross-sections. Cross-sections follow Alkauskas, Yan and Van de Walle (Phys. Rev. B 90, 075202), on each method's anharmonic curves. All take HSE06's electron–phonon coupling with the bands within 26 meV of the edge, uncorrected for the cell's charge, and a point charge's Sommerfeld factor at HSE06's harmonic mean mass. That analysis is by our own code. There is no spin–orbit coupling, dispersion term, vibrational entropy or narrowing of the gap by vibrations.", "lab_check": {"result": "This kind missed most of the marks that were set before it was compared with measurements. Only its levels passed. The figures are HSE06's, mostly for Si, Ge and GaN, and no gate oxide or silicon nitride was checked.", "levels": "Passed in HSE06 and DD-r²SCAN, and missed in the other two. 55 of 57 were found, and missed by 0.13 eV on average (10% of the gap), and by up to 0.67. DD-r²SCAN's missed by 0.13, HISS's by 0.18 and r²SCAN's by 0.28. Differences within a host missed by 0.14 eV, which is 90% of their mean size, though those over 0.2 eV had the right sign in 93% of pairs. The only three in oxides (Ga₂O₃ and ZnO) were all about 0.4 eV too shallow (34 to 71% of their depth). HSE06's gaps of GaN and AlN are 8% too narrow, and the other hybrids' 5 to 16% too wide. Oxides' gaps may be further off.", "relaxation_energies": "Missed. 20 were too large by 0.17 eV on average (53% of the measured mean), as an offset and not a factor, and the other hybrids' were larger still. In GaN about 0.07 eV of that comes from how the measured ones are defined. Changes within a host were good to 28%, and those over 0.1 eV had the right sign in 96% of pairs. Ten phonon energies were 37% too low, largely as they leave out the ions beyond the cell.", "light": "Missed. All 16 energies were too low, by 0.45 eV on average (17%; DD-r²SCAN's missed by 12% and HISS's by 11%) and by up to 1.3 in ZnO, though changes over 0.2 eV within a host all had the right sign. Ten widths in GaN were within 11% on average, but their order was unreliable.", "cross_sections": "Missed badly. 30 of 44 got a value. The 16 that release under three times their relaxation energy were off by a median factor of 10, and by up to 10⁵. The other 14 were off by a median factor of about 6,000, and by up to 10¹⁰ or more, nearly all too low, as were all 7 at attractive centres.", "barriers": "Missed. The cross-sections' own had a value for only 11, which missed by 0.02 eV on average, or as much as their size. Of the 16 classical barriers on the curves, 8 were under 0.1 eV, and the rest were 0.12 to 2.3 eV. So a high barrier or a small cross-section here doesn't show that the real capture is slow."}, "known_error": "A random sample, of 69 levels of 25 defects, was repeated in HSE06 in a cell about twice as large, at one k-point. In gaps over 2 eV the levels moved by 0.3% of the gap on average, the relaxation energies by 1.5% of their mean and the barriers by 5% of theirs. In narrower gaps those were 1.3%, 7% and 27%, the last mostly in a few cases. Cross-sections typically moved under twofold, but at worst by over 10⁵ (in Ge). By the later, fuller set of those repeats, about one in nine distances between the minima, and one in seven Huang–Rhys factors, moved by 10% or more. Searching 26 crossings in all coordinates changed their barriers by about 20% of their mean, and lowered 5 by over 0.1 eV. In a small cell, VASP's HSE06 repeated 172 sums of the two relaxation energies to 0.3% of their mean in the wider gaps, and to 0.5% in the narrower. In one more it ended in another electronic state, and was 55% higher. A barrier that rests on an extended curve is rough. Searching 61 defects again, with three times the random moves, found a lower state at 7 of their 183 stable charges (4%).", "definitions": "Q is the mass-weighted distance along the straight line from the higher charge's minimum (x = 0) to the lower's (x = 1). A charge's relaxation energy is its energy at the other's structure above its own minimum. Its phonon energy is from the cell's curvature along Q about that minimum, and its Huang–Rhys factor counts the phonons in its relaxation. A barrier on the curves is the least classical energy at which the two states meet, with the carrier at its band's edge. Tunnelling or a crossing off the line can make a real activation energy far lower, and a repulsive centre's field adds to it. Marcus's is (released − λ)²/4λ, for the mean relaxation energy λ, where the two are within twofold. A capture is inverted if it releases more than the final charge's relaxation energy. Light's energies are vertical ones, between the level and that band's edge. They're given where they lie in the gap and both charges keep the carrier on the defect, and don't show that it glows. A width is at half height, for a Gaussian. It takes one vibration along the line for all those in the cell, and so is narrower than they would give wherever soft and stiff ones both take part. A cross-section is for direct capture by many phonons alone, into one final structure, and is the coefficient over √(3kT/m), with the density-of-states mass. It leaves out capture through excited or hydrogen-like states, other vibrations, Auger capture and light, so a real one can be far larger. The carrier is taken to be in its band, though many oxides trap holes by themselves. A host's atom between the sites, with an empty site beside it, has sometimes just swung aside by about 1 Å, with its bonds whole. A small v is a vacancy.", "notes_with_values_in_HSE06_unless_they_name_another_method": ["Some of these results are doubtful; see the notes after them."], "band_gap_eV": {"HSE06": 3.14, "DD-r²SCAN": 3.5, "HISS": 3.68, "r²SCAN": 2.61}, "level_above_valence_band_eV": {"HSE06": 0.78, "DD-r²SCAN": 0.84, "HISS": 1.05, "r²SCAN": 0.35}, "distance_between_the_minima_u½Å": {"HSE06": 0.81, "DD-r²SCAN": 0.85, "HISS": 0.84, "r²SCAN": 0.83}, "longest_move_of_an_atom_Å": {"HSE06": 0.13, "DD-r²SCAN": 0.14, "HISS": 0.13, "r²SCAN": 0.15}, "part_of_each_relaxation_energy_from_ions_beyond_the_cell_eV": 0.09, "states": [{"charge": 3, "net_spin_μB": 0, "structure_in_HSE06": "One B lies between the sites, with 3 C at 1.60 Å and 3 Si at 2.13 Å.", "relaxation_energy_eV": {"HSE06": 0.52, "DD-r²SCAN": 0.57, "HISS": 0.59, "r²SCAN": 0.52}, "phonon_energy_meV": {"HSE06": 75, "DD-r²SCAN": 76, "HISS": 78, "r²SCAN": 73}, "Huang_Rhys_factor": {"HSE06": 6.5, "DD-r²SCAN": 7.0, "HISS": 7.2, "r²SCAN": 6.6}}, {"charge": 2, "net_spin_μB": 1, "structure_in_HSE06": "One B lies between the sites, with 3 C at 1.67 Å and 3 Si at 2.15 Å.", "relaxation_energy_eV": {"HSE06": 0.48, "DD-r²SCAN": 0.52, "HISS": 0.54, "r²SCAN": 0.48}, "phonon_energy_meV": {"HSE06": 73, "DD-r²SCAN": 73, "HISS": 76, "r²SCAN": 71}, "Huang_Rhys_factor": {"HSE06": 6.1, "DD-r²SCAN": 6.6, "HISS": 6.7, "r²SCAN": 6.2}}], "electron_capture": {"reaction": "B_C–C_i(+3) + e⁻ → B_C–C_i(+2)", "centre": "attractive", "energy_released_eV": {"HSE06": 2.36, "DD-r²SCAN": 2.66, "HISS": 2.63, "r²SCAN": 2.25}, "barrier_rests_on_an_extended_curve_in": "HSE06, DD-r²SCAN and HISS", "barrier_on_the_curves_eV": {"HSE06": "over 2.5", "DD-r²SCAN": "over 2.5", "HISS": "over 2.5", "r²SCAN": "not found, as too few points count"}, "Marcus's_barrier_eV": {"HSE06": 1.74, "DD-r²SCAN": 2.07, "HISS": 1.88, "r²SCAN": 1.55}, "emitted_light_eV": {"HSE06": 1.88, "DD-r²SCAN": 2.14, "HISS": 2.09, "r²SCAN": 1.78}, "its_width_at_0_K_eV": {"HSE06": 0.44, "DD-r²SCAN": 0.45, "HISS": 0.47, "r²SCAN": 0.43}, "absorbed_light_that_frees_the_carrier_eV": {"HSE06": 2.88, "DD-r²SCAN": 3.23, "HISS": 3.23}, "doubts_on_the_cross_section": "In HSE06 the capture releases over three times its relaxation energy, where one vibration gives far too little, and other routes usually take over. An attractive centre often captures much faster through its hydrogen-like states.", "direct_multiphonon_cross_section_at_300_K_cm²": {"HSE06": 1.1e-23, "DD-r²SCAN": "under 1e-24", "HISS": "under 1e-24"}, "in_HSE06": {"coupling_eV_per_u½Å": 0.11, "coupling_taken_at": "B_C–C_i(+2)", "Sommerfeld_factor_at_300_K": 28.0, "coefficient_at_300_K_cm³_per_s": 2.1e-16, "cross_section_cm²": {"150 K": 1.4e-23, "450 K": 2e-23}, "its_activation_energy_near_300_K_eV": 0.02}}, "hole_capture": {"reaction": "B_C–C_i(+2) + h⁺ → B_C–C_i(+3)", "centre": "repulsive", "energy_released_eV": {"HSE06": 0.78, "DD-r²SCAN": 0.84, "HISS": 1.05, "r²SCAN": 0.35}, "barrier_on_the_curves_eV": {"HSE06": 0.03, "DD-r²SCAN": 0.04, "HISS": 0.09, "r²SCAN": 0.01}, "Marcus's_barrier_eV": {"HSE06": 0.04, "DD-r²SCAN": 0.04, "HISS": 0.1, "r²SCAN": 0.01}, "emitted_light_eV": {"HSE06": 0.26, "DD-r²SCAN": 0.28, "HISS": 0.46}, "absorbed_light_that_frees_the_carrier_eV": {"HSE06": 1.26, "DD-r²SCAN": 1.36, "HISS": 1.59, "r²SCAN": 0.83}, "doubts_on_the_cross_section": "The coupling along the line is very weak, as it is where symmetry forbids it, so other vibrations, or a band just past the edge, may carry the capture. A point charge overstates the repulsion of so heavy or weakly screened a carrier.", "direct_multiphonon_cross_section_at_300_K_cm²": {"HSE06": 5.7e-23, "DD-r²SCAN": 5.8e-23, "HISS": 2.4e-23, "r²SCAN": 5.9e-23}, "its_range_among_the_hybrids_in_decades": 0.4, "in_HSE06": {"coupling_eV_per_u½Å": 0.0014, "coupling_taken_at": "B_C–C_i(+3)", "Sommerfeld_factor_at_300_K": 2.2e-05, "coefficient_at_300_K_cm³_per_s": 5.2e-16, "cross_section_cm²": {"150 K": 2.1e-24, "450 K": 2.7e-22}, "its_activation_energy_near_300_K_eV": 0.11}}, "agreement_between_methods": {"the_level_lies": {"in the gap's lower half": "HSE06, DD-r²SCAN, HISS and r²SCAN"}, "the_lower_barrier_on_the_curves_is": {"the hole's": "HSE06, DD-r²SCAN and HISS"}, "the_electron's_capture_is": {"inverted": "HSE06, DD-r²SCAN, HISS and r²SCAN"}, "the_hole's_capture_is": {"inverted": "HSE06, DD-r²SCAN and HISS", "not inverted": "r²SCAN"}, "range_of_λ_among_the_hybrids_as_percent_of_its_mean": 13}, "atoms_in_HSE06": {"orbital_that_takes_the_carrier": "By Löwdin's projections at x = 0.5 and one k-point, which can make like atoms differ, it has 42% on B1 (mostly p), 5% on C1 (mostly p), 5% on C3 (mostly p) and 5% on C2 (mostly p), and 4% on the half of the atoms that is furthest from the defect.", "bonds_and_near_distances_that_change_most_Å_from_+3_to_+2": ["Si4–C1 2.090 → 2.018", "Si6–C2 2.089 → 2.019", "C3–Si5 2.089 → 2.019", "C3–B1 1.602 → 1.667", "C2–B1 1.602 → 1.667", "C1–B1 1.601 → 1.666"], "columns": "atom | place at x = 0, in Å from the defect's middle | move to x = 1, in Å | moments at x = 0 and 1, in μB | Bader charges likewise", "nearest_atoms": ["B1 | 0.00 0.00 0.00 | 0.00 0.00 -0.13 | 0.00 0.28 | 1.82 1.34", "C1 | 1.38 0.80 0.11 | 0.05 0.03 -0.01 | 0.00 0.06 | -2.82 -2.87", "C2 | 0.00 -1.60 0.11 | 0.00 -0.05 -0.01 | 0.00 0.06 | -2.82 -2.87", "C3 | -1.38 0.80 0.11 | -0.05 0.03 -0.01 | 0.00 0.06 | -2.82 -2.87", "Si1 | 1.69 -0.97 0.85 | -0.03 0.02 -0.01 | 0.00 0.02 | 2.87 2.87", "Si2 | 0.00 1.95 0.85 | 0.00 -0.03 -0.01 | 0.00 0.02 | 2.87 2.87", "Si3 | -1.69 -0.98 0.85 | 0.03 0.02 -0.01 | 0.00 0.02 | 2.87 2.87", "Si4 | 3.10 1.79 0.77 | -0.02 -0.01 0.00 | 0.00 0.02 | 2.82 2.83", "Si5 | -3.10 1.79 0.76 | 0.02 -0.01 0.00 | 0.00 0.02 | 2.82 2.83", "Si6 | 0.00 -3.58 0.76 | 0.00 0.03 0.00 | 0.00 0.02 | 2.82 2.83"]}, "curves_in_HSE06": {"columns": "x | Q in u½Å | the cell's energy in eV above its own minimum, of B_C–C_i(+3) | of B_C–C_i(+2). Brackets mark a point that the curve leaves out, as one charge's electrons are changing their state there or before it, and a dash one that wasn't obtained.", "points": ["-2.43 | -1.96 | 2.590 | (4.070)", "-1.77 | -1.43 | 1.396 | 2.729", "-1.16 | -0.94 | 0.600 | 1.706", "-0.56 | -0.46 | 0.142 | 0.927", "0.00 | 0.00 | 0.000 | 0.392", "0.25 | 0.20 | 0.027 | 0.224", "0.50 | 0.40 | 0.109 | 0.101", "0.75 | 0.61 | 0.244 | 0.026", "1.00 | 0.81 | 0.431 | 0.000", "1.59 | 1.28 | 1.063 | 0.147", "2.18 | 1.76 | 1.959 | 0.607", "2.79 | 2.25 | 3.103 | 1.403", "3.42 | 2.76 | (4.461) | 2.599"]}, "host_crystal": {"primitive_cell_Å": ["3.0779 0.0000 0.0000", "-1.5390 2.6655 0.0000", "0.0000 0.0000 10.0772"], "supercell_matrix": [[0, 4, 0], [2, -1, -1], [-5, -2, 0]], "nearest_image_Å": 12.3, "means_over_directions_in_r²SCAN": {"optical_permittivity": 6.64, "static_permittivity": 10.0, "mean_longitudinal_optical_phonon_meV": 121}, "masses_of_one_band_and_valley_in_HSE06": {"electron": {"density_of_states": 0.35, "harmonic_mean": 0.34}, "hole": {"density_of_states": 1.6, "harmonic_mean": 0.68}}}, "notes_on_the_results": {"notes_with_values_in_HSE06_unless_they_name_another_method": ["This B_C–C_i(+3) lies 0.23 eV above the lowest that was found at that charge, which lies on the quasi-cubic site of C. The level between the two charges' lowest states, which needs a change of site, is at 1.01 eV from the valence band's edge.", "In B_C–C_i(+3), B has left its site.", "In B_C–C_i(+2), B has left its site."]}, "run_times": ["HSE06 relaxation and search for lower electronic states in our DFT code, 4 runs (161 atoms): 18 to 36 s each on one H100.", "HSE06 in our DFT code: both charges' relaxations, the points of both curves, and the searches for lower electronic states (161 atoms): 152 s on one H100.", "HSE06 relaxation of the perfect supercell, and band edges in the primitive cell, in our DFT code (160 atoms): 12 s on one H200.", "HSE06 electron–phonon couplings with the band edges in our DFT code (161 atoms): 122 s on one H100.", "DD-r²SCAN in our DFT code: both charges' relaxations, the points of both curves, and the searches for lower electronic states (161 atoms): 195 s on one H100.", "DD-r²SCAN relaxation of the perfect supercell, and band edges in the primitive cell, in our DFT code (160 atoms): 15 s on one H100.", "HISS in our DFT code: both charges' relaxations, the points of both curves, and the searches for lower electronic states (161 atoms): 189 s on one H100.", "HISS relaxation of the perfect supercell, and band edges in the primitive cell, in our DFT code (160 atoms): 33 s on one H200.", "r²SCAN in our DFT code: both charges' relaxations, the points of both curves, and the searches for lower electronic states (161 atoms): 914 s on 32 vCPUs (AMD EPYC 9755).", "r²SCAN relaxation of the perfect supercell, and band edges in the primitive cell, in our DFT code (160 atoms): 17 s on 32 vCPUs (AMD EPYC)."]}